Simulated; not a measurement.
{"formula": "BiPd2F8", "space_group": "C2/m", "property": "relaxed structure and formation energy", "method": {"name": "r²SCAN+rVV10", "program": "dft", "known_error": "On layered crystals in our tests, it missed measured formation enthalpies by 0.08 eV per atom and volumes by 1.9% on average; but in 131 F-rich crystals, r²SCAN+rVV10, mostly without a U, made every volume smaller than the measured one, by 6% on average. Its competing phases and elements may have used any of our builds. Put on one zero, their energies agreed within 0.13 meV per atom in nine of ten, but about one magnetic run in fifty ended in another state."}, "notes": ["The values with spin–orbit coupling rest on a further run, with no atom moved and the spins started along c. All the others leave it out. In our tests on four compounds of Pb, formation energies lay 0.12 eV per atom below measured enthalpies on average without the coupling, and 0.03 below with it.", "The hull is built from a list of measured and predicted phases of these elements, in the same method. Most of those were relaxed by a learned potential and then loosely by DFT, which in a few left the potential's cell as it was.", "In our tests the cohesive energies of 22 transition metals missed by 0.4 eV per atom on average, and a compound carries its elements' errors in proportion.", "Without spin–orbit coupling, which lowers free atoms of Tl, Pb, Bi and Po, the cohesive energy is too high.", "The states at the Fermi level are averaged over about 0.1 eV.", "A label such as F1 counts that element's sites, in the structure's order.", "Our list of phases has no other structure of this formula, so none was compared.", "Without a U, r²SCAN+rVV10 can turn an insulating oxide or halide with moments into a metal.", "r²SCAN+rVV10 can give a metal moments that are too large, or that the real one lacks, and can choose the wrong order."], "structure": {"cell": {"a": 9.106, "b": 7.299, "c": 4.884, "beta": 102.49}, "sites": [["Bi", "2a", 0, 0, 0], ["Pd", "4i", 0.3781, 0, 0.7289], ["F", "4i", 0.1596, 0, 0.7095], ["F", "4i", 0.4038, 0, 0.2455], ["F", "8j", 0.1245, 0.23, 0.2613]], "relaxed_in": "r²SCAN+rVV10", "before_relaxation": {"source": "a calculated one from the Alexandria database", "space_group": "C2/m", "cell": {"a": 9.845, "b": 7.208, "c": 4.999, "beta": 92.96}, "sites": [["Bi", "2a", 0, 0, 0], ["Pd", "4i", 0.3841, 0, 0.7448], ["F", "4i", 0.1799, 0, 0.7357], ["F", "4i", 0.4148, 0, 0.2493], ["F", "8j", 0.1137, 0.2212, 0.2506]]}}, "values": {"formation_energy_eV_per_atom": -1.789, "energy_above_hull_meV_per_atom": 118, "cohesive_energy_eV_per_atom": 3.47, "band_gap_eV": 0.0, "states_at_fermi_level_per_eV_per_atom": 0.1, "unenhanced_sommerfeld_coefficient_mJ_per_K2_per_mol_of_atoms": 0.25, "density_g_per_cm3": 6.01, "volume_Å3_per_atom": 14.4, "magnetic_order": "antiferromagnetic", "kind_of_order_is_decided_in_this_method": true, "net_moment_μB_per_formula_unit": 0.0, "formation_energy_with_spin_orbit_eV_per_atom": -1.739, "band_gap_with_spin_orbit_eV": 0.0, "states_at_fermi_level_with_spin_orbit_per_eV_per_atom": 0.11, "dimensions_of_bonding": 3, "is_polar": false, "nearest_neighbours_Å": {"Pd–F": 1.96, "Bi–F": 2.24}, "neighbours": {"Bi": "6 F (2 at 2.24 and 4 at 2.26 Å) [BiF₆ octahedron, angles 84 to 96°]", "Pd": "6 F (4 at 1.96 to 1.97 and 2 at 2.42 to 2.48 Å) [PdF₄ square]", "F1": "1 Pd at 1.97 Å and 1 Bi at 2.24 Å (Pd–F–Bi 139°)", "F2": "3 Pd (1 at 1.96, 1 at 2.42 and 1 at 2.48 Å)", "F3": "1 Pd at 1.97 Å and 1 Bi at 2.26 Å (Pd–F–Bi 139°)"}, "shortest_distances_of_other_pairs_Å": {"Pd–Pd": 3.07, "Bi–Pd": 3.95}, "lowest_mixture_of_other_formulas": [{"formula": "BiF3", "space_group": "Pnma", "share_of_atoms": 0.364, "formation_energy_eV_per_atom": -2.671, "structure_is_from": "the Materials Project"}, {"formula": "PdF3", "space_group": "R-3", "share_of_atoms": 0.364, "formation_energy_eV_per_atom": -1.502, "structure_is_from": "our own calculations"}, {"formula": "PdF2", "space_group": "Pa-3", "share_of_atoms": 0.273, "formation_energy_eV_per_atom": -1.429, "structure_is_from": "the Materials Project"}], "energy_above_that_mixture_meV_per_atom": 118}, "notes_on_the_results": {"notes": ["DFT reaches this structure both by itself and after a learned potential has taken the relaxation's first steps. No distortion of lower symmetry was looked for, except any that an order of spins or orbitals brings, so the crystal may be unstable against one.", "Through its 6 F, Bi shares corners with 6 Pd. Through its 6 F, Pd shares edges with 2 Pd, and corners with 3 Bi and 2 Pd (Pd–F–Pd 169°).", "The strongest bonds, judged by their lengths, form a three-dimensional network, which would be layers without the Pd–F bonds of 2.42 Å or more.", "The formation energy is relative to rhombohedral Bi, fcc Pd (ferromagnetic in r²SCAN+rVV10, unlike the real metal; the moments lower that metal by about 10 meV per Pd atom) and F₂ molecules.", "The PdF₂ in the mixture lies 18 meV per atom below its usual form, which is in space group P4_2/mnm (COD 2310524)."]}, "run_times": {"relaxation_and_ground_state": ["The learned potential PET-MAD, first guess at the structure, which DFT may not use (11 atoms): 14 s on 4 vCPUs (AMD EPYC).", "r²SCAN+rVV10 single point, 3 runs (11 atoms): from 12 s (180 k-points, light settings) to 15 s (60 k-points, spin-polarised) on 4 vCPUs (AMD EPYC), summing to 40 s.", "r²SCAN+rVV10 single point, 20 runs (spin-polarised, light settings): from 8 s (11 atoms, 180 k-points) to 18 s (22 atoms, 112 k-points) on 16 vCPUs (AMD EPYC), summing to 3.9 min.", "r²SCAN+rVV10 relaxation, 8 runs (spin-polarised): from 10 s (11 atoms, 105 k-points, 3 steps) to 59 s (22 atoms, 108 k-points, 11 steps) on 16 vCPUs (AMD EPYC), summing to 4.5 min.", "r²SCAN+rVV10 single point with band energies (11 atoms, 600 k-points, bands at 398 k-points, spin-polarised): 54 s on 16 vCPUs (AMD EPYC).", "r²SCAN+rVV10 single point with density of states (11 atoms, 135 k-points, 1,080-point k-mesh for the density of states, spin-polarised): 30 s on 16 vCPUs (AMD EPYC).", "r²SCAN+rVV10+SOC single point with density of states (11 atoms, 135 k-points, 1,080-point k-mesh for the density of states): 88 s on 16 vCPUs (AMD EPYC).", "Together these used 3.1 vCPU-hours."]}}